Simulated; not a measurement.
{"formula": "SrCu2O2", "space_group": "I4_1/amd", "property": "refractive index and optical absorption", "method": {"name": "r²SCAN by independent particles, moved to HSE06's gap, without excitons, local fields, phonons or spin–orbit coupling", "program": "dft", "known_error": "In our tests on 54 crystals with direct gaps over 1.2 eV, it missed the refractive index measured below the gap by 3% on average, while Abbe numbers were about a quarter too high, and absorption near the edge was often only half the measured."}, "notes": ["The onsets share the error of HSE06's gap. In our tests on 80 compounds of Cu or Ag, HSE06 missed the measured gap by 0.35 eV on average, and was usually too narrow.", "The remaining notes are on the crystal's structure and ground state.", "r²SCAN binds monovalent Cu in oxides too weakly against divalent Cu and the metal, by about 0.1 eV for each Cu atom in our test against measurement. So it makes Cu₂O unstable against CuO and Cu, though the real one is stable.", "r²SCAN puts Cu's and Ag's filled d levels too high, so such a compound's gap is typically 0.8 to 1.5 eV too narrow, and can close."], "structure": {"origin_choice": 2, "cell": {"a": 5.458, "c": 9.796}, "sites": [["Sr", "4a", 0, 0.75, 0.125], ["Cu", "8d", 0, 0, 0.5], ["O", "8e", 0, 0.25, 0.1251]], "relaxed_in": "r²SCAN", "starting_structure": "a calculated one from the Materials Project"}, "values": {"refractive_index_at_long_wavelengths": 2.23, "electronic_permittivity": 4.96, "refractive_index_at_589_nm": 2.35, "refractive_index_at_589_nm_by_polarisation": {"across c": 2.38, "along c": 2.3}, "birefringence_at_long_wavelengths": 0.051, "birefringence_at_589_nm": 0.078, "abbe_number": 12, "onset_of_direct_absorption_at_1_per_μm_eV": 3.2, "onset_above_band_gap_eV": 0.01, "onset_of_direct_absorption_at_10_per_μm_eV": 3.47, "direct_absorption_at_589_nm_per_μm": 0, "efficiency_of_an_ideal_solar_cell_0.5_μm_thick_by_direct_absorption_percent": 2.8}, "measured": ["The measured optical gap is 3.34 eV, at an unstated temperature, by spectroscopic ellipsometry, on a polycrystal, taken here to be of the form with space group I4_1/amd (Modreanu et al., Thin Solid Films, 2007).", "A measured optical gap includes the effect of vibrations, which usually narrow it, by as much as 1 eV in the widest gaps. The exciton's binding lowers it too, and only some calculations include that. It can lie above a calculated one where the gap is indirect or forbidden, or where it is read from a Tauc plot, which depends on the kind of transition that is assumed."], "ground_state": {"method": "r²SCAN", "program": "dft", "energy_above_hull_meV_per_atom": 29, "magnetic_order": "none"}, "notes_on_the_results": {"notes": ["Every transition is moved up by 1.07 eV, which makes the least direct gap 3.19 eV, as in HSE06. That is also its band gap.", "The transition across r²SCAN's least direct gap, at Γ, is allowed: its Kane energy 2|p|²/m is 3.6 eV, as a mean over polarisations (5.4 across c and 0.00 along c). That is summed over the 2 transitions within about 0.03 eV of the lowest. Another strong transition lies only 0.11 eV higher, and isn't counted.", "Some polarisation reaches 1 per μm at 3.19 eV, and at 3.33 eV all of them do, a spread of 0.14 eV. By axis, it is first reached at 3.19 eV across c and 3.33 eV along c.", "Up to 10 eV, the mean ε₂, smoothed, has peaks of 7.1 at 5.3 eV and 3.4 at 9.4 eV.", "Sunlight (AM1.5G) offers 1.1 mA/cm² above the band gap of 3.19 eV, of which a film 500 nm thick on a mirror, with no reflection at its front, absorbs 1.0. With only the radiative loss of a perfect absorber with that gap, a film's efficiency would be 2.8%."]}, "run_times": {"this_property": ["HSE06 single point (10 atoms, 75 k-points): 16 s on 16 vCPUs (Intel Xeon).", "r²SCAN single point with independent-particle optics, 2 runs (10 atoms, 5×5×5 k-mesh): 7 s (1 k-point for the optics, 26 empty bands) and 1.9 min (42 empty bands) on 4 vCPUs.", "Together these used 12 vCPU-minutes."]}}